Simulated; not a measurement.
{"formula": "TaW4Ir5", "space_group": "P4/mmm", "property": "relaxed structure and formation energy", "method": {"name": "r²SCAN", "program": "dft", "known_error": "On alloys and other crystals with few anions or none in our tests, it missed measured formation enthalpies by 0.05 eV per atom and volumes by 1.5% on average. Its competing phases and elements may have used any of our builds. Put on one zero, their energies agreed within 0.13 meV per atom in nine of ten, but about one magnetic run in fifty ended in another state."}, "notes": ["A learned potential took the relaxation's first steps, and DFT finished it. No distortion of lower symmetry was looked for, except any that an order of spins or orbitals brings, so the crystal may be unstable against one.", "The values with spin–orbit coupling rest on a further run, with no atom moved. All the others leave it out.", "The hull is built from a list of measured and predicted phases of these elements, in the same method. Most of those were relaxed by a learned potential and then loosely by DFT, which in a few left the potential's cell as it was.", "In our tests the cohesive energies of 22 transition metals missed by 0.4 eV per atom on average, and a compound carries its elements' errors in proportion.", "The states at the Fermi level are averaged over about 0.1 eV.", "A label such as W1 counts that element's sites, in the structure's order.", "The formation energy is relative to bcc Ta, bcc W and fcc Ir.", "Our list of phases has no other structure of this formula, so none was compared."], "structure": {"cell": {"a": 2.778, "c": 19.525}, "sites": [["Ta", "1a", 0, 0, 0], ["W", "2g", 0, 0, 0.2007], ["W", "2g", 0, 0, 0.4004], ["Ir", "1d", 0.5, 0.5, 0.5], ["Ir", "2h", 0.5, 0.5, 0.104], ["Ir", "2h", 0.5, 0.5, 0.3016]], "relaxed_in": "r²SCAN", "before_relaxation": {"source": "a calculated one from the Alexandria database", "space_group": "P4/mmm", "cell": {"a": 2.793, "c": 19.701}, "sites": [["Ta", "1a", 0, 0, 0], ["W", "2g", 0, 0, 0.2007], ["W", "2g", 0, 0, 0.4004], ["Ir", "1d", 0.5, 0.5, 0.5], ["Ir", "2h", 0.5, 0.5, 0.1046], ["Ir", "2h", 0.5, 0.5, 0.3017]]}}, "values": {"formation_energy_eV_per_atom": -0.361, "energy_above_hull_meV_per_atom": 60, "cohesive_energy_eV_per_atom": 7.91, "band_gap_eV": 0.0, "states_at_fermi_level_per_eV_per_atom": 0.46, "unenhanced_sommerfeld_coefficient_mJ_per_K2_per_mol_of_atoms": 1.1, "density_g_per_cm3": 20.69, "volume_Å3_per_atom": 15.07, "magnetic_order": "none", "formation_energy_with_spin_orbit_eV_per_atom": -0.355, "band_gap_with_spin_orbit_eV": 0.0, "states_at_fermi_level_with_spin_orbit_per_eV_per_atom": 0.48, "dimensions_of_bonding": 3, "is_polar": false, "nearest_neighbours_Å": {"W–Ir": 2.72, "Ta–Ta": 2.78}, "neighbours": {"Ta": "4 Ta at 2.78 Å and 8 Ir at 2.83 Å [cuboctahedron]", "W1": "8 Ir (4 at 2.72 and 4 at 2.78 Å) and 4 W at 2.78 Å [cuboctahedron]", "W2": "8 Ir (4 at 2.75 and 4 at 2.76 Å) and 4 W at 2.78 Å [cuboctahedron]", "Ir1": "8 W at 2.76 Å and 4 Ir at 2.78 Å [cuboctahedron]", "Ir2": "4 W at 2.72 Å, 4 Ir at 2.78 Å and 4 Ta at 2.83 Å [cuboctahedron]", "Ir3": "8 W (4 at 2.75 and 4 at 2.78 Å) and 4 Ir at 2.78 Å [cuboctahedron]"}, "shortest_distances_of_other_pairs_Å": {"Ta–W": 3.92}, "lowest_mixture_of_other_formulas": [{"formula": "TaIr3", "space_group": "Pm-3m", "share_of_atoms": 0.4, "formation_energy_eV_per_atom": -0.751, "structure_is_from": "the Materials Project"}, {"formula": "WIr", "space_group": "Pmma", "share_of_atoms": 0.4, "formation_energy_eV_per_atom": -0.301, "structure_is_from": "the Materials Project"}, {"formula": "W", "share_of_atoms": 0.2}], "energy_above_that_mixture_meV_per_atom": 60}, "notes_on_the_results": {"notes": ["No lower state came from starting with parallel spins. The first, coarse run had moments, which died in the relaxation."]}, "run_times": {"relaxation_and_ground_state": ["The learned potential PET-MAD, first guess at the structure, which DFT may not use (10 atoms): 14 s on 4 vCPUs (AMD EPYC).", "r²SCAN single point, 5 runs (10 atoms): from 12 s (242 k-points, light settings) to 22 s (676 k-points) on 4 vCPUs (Intel Xeon), summing to 85 s.", "r²SCAN relaxation, 2 runs (10 atoms, 242 k-points, spin-polarised, 5 steps): 9 to 17 s each on 16 vCPUs (AMD EPYC).", "r²SCAN single point with band energies (10 atoms, 288 k-points, bands at 167 k-points): 9 s on 16 vCPUs (AMD EPYC).", "r²SCAN single point with density of states (10 atoms, 162 k-points, 1,296-point k-mesh for the density of states): 19 s on 4 vCPUs (Intel Xeon).", "r²SCAN+SOC single point with density of states (10 atoms, 162 k-points, 1,296-point k-mesh for the density of states): 26 s on 16 vCPUs (AMD EPYC).", "Together these used 24 vCPU-minutes."]}}